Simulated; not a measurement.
{"formula": "NaPd4P2", "space_group": "Cmmm", "property": "orbital make-up of the electronic states", "method": {"name": "r²SCAN, with Löwdin's projections of the states", "program": "our DFT code", "known_error": "In our tests on 61 crystals, our DFT code and VASP agreed within 0.05 eV on a centre and 1 point on a share nine times in ten, but another choice of orbitals often changes a share by 10 to 60% of itself, and typically moves a centre by 0.1 eV, or by 0.3 for an early metal's d and 0.7 for a metal's p."}, "notes": ["Our DFT code projects the states on free atoms' orbitals, made orthogonal by Löwdin's method, and our own script averages over energy, so counts and shares are approximate.", "A shell's centre is the mean energy of the middle 80% of its filled states, over all its element's atoms, and its marks are the means around their 10% and 90% points. Its count includes its share of the bonds, so a formally empty shell has one too.", "Energies are from the Fermi level, and states are counted down to −12 eV, or −17 for P 3p. A shell may have gaps between its marks, so its centre is a mean and needn't be a level. Weight in a distant band can pull a mark far out, and the centre too.", "Densities of states are of both spins, and are converged to about 5%, except beside narrow peaks and in dips. Those at the Fermi level are averaged over about 0.1 eV, so beside a steep edge they take in its tail.", "The rest of the states lies in shells that aren't named, such as most elements' outer s, or in no orbital, as between the atoms. Most metals' empty p shells aren't projected on, so their neighbours' counts and shares take in part of that weight."], "values": {"filled_shells": {"Pd 4d": {"electrons_per_atom": 9.3, "centre_eV": -3.15, "lower_mark_eV": -5.3, "upper_mark_eV": -1.4}, "P 3p": {"electrons_per_atom": 3.6, "centre_eV": -4.78, "lower_mark_eV": -7.6, "upper_mark_eV": -0.9}}, "states_at_the_fermi_level_per_eV_per_atom": 0.34, "mean_states_per_eV_per_atom_in_ranges_from_the_fermi_level": {"−1.5 to 0 eV": 0.51, "−0.3 to 0 eV": 0.42, "0 to 0.3 eV": 0.28, "0 to 1.5 eV": 0.34}, "shares_at_the_fermi_level_percent": {"Pd 4d": 50, "P 3p": 35, "the rest": 16}, "states_at_the_fermi_level_per_eV_per_atom_of_its_element": {"Pd 4d": 0.29, "P 3p": 0.41}}, "structure": {"cell": {"a": 4.133, "b": 12.882, "c": 4.125}, "sites": [["Na", "2a", 0, 0, 0], ["Pd", "4i", 0, 0.33, 0], ["Pd", "4j", 0, 0.1737, 0.5], ["P", "4j", 0, 0.4135, 0.5]], "relaxed_in": "r²SCAN", "starting_structure": "a calculated one from the Open Quantum Materials Database"}, "ground_state": {"method": "r²SCAN", "program": "our DFT code", "energy_above_hull_meV_per_atom": 0, "magnetic_order": "none"}, "notes_on_the_results": {"notes": ["Within 1.5 eV of the Fermi level the density of states, per eV and atom and averaged over about 0.1 eV, is highest (0.74) at the lower end of that range. Within 1.5 eV of the Fermi level it is lowest (0.27) at +0.15 eV.", "The remaining notes are on the crystal's structure and ground state.", "An estimate puts this formula's other structure higher. It rests on a stored DFT result in ABINIT's r²SCAN, shifted by a fit to the scale of our DFT code's r²SCAN. Only the shift depends on a structure that a learned potential relaxed."]}, "run_times": {"this_property": ["Our DFT code, r²SCAN single point with density of states (7 atoms, 9×9×9 k-mesh, 4,624-point k-mesh for the density of states): 47 s on 16 vCPUs (Intel Xeon)."]}}